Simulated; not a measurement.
{"material": "amorphous Al₇₇Ti₂₃ oxide", "nominal_atomic_percent": {"Al": 29.45, "O": 61.76, "Ti": 8.8}, "how_its_cells_were_made": "The learned potential PET-MAD-S 1.6 cooled 6 melts of about 102 atoms (starting temperature 2900 to 3800 K) at 63 to 84 K/ps, with its pressure corrected to DFT's, to 45% of their starting temperature, and then to 300 K in a few ps. VASP, in r²SCAN+rVV10 without spin, then relaxed each glass's atoms and volume at 0 K. Springs kept the hot anions from pairing. So fast a quench leaves more disorder than a real glass has, and the composition may really crystallise or unmix.", "cells": 6, "density": {"method": "The volume that VASP's r²SCAN+rVV10 gave after the learned potential's quench.", "known_error": "It was 4% from the measured density (root mean square) in 45 oxide glasses and dense films.", "g_per_cm3": 3.38}, "thermal_conductivity": {"method": "Calculated by the harmonic theory of Allen and Feldman, in r²SCAN+rVV10 without spin, by our plane-wave PAW DFT code. That relaxed each cell's atoms again at its volume, to 0.003 eV/Å, and found its force constants by perturbation theory, at 500 eV and Γ. They were interpolated to 4×4×4 wavevectors, with the long-ranged forces of the Born charges. A mode's diffusivity sums its couplings to the others by the heat flux, and we gave that sum's delta function a Gaussian's standard deviation of 1.4 meV, which is four spacings of the lower half of the modes. The modes have Bose–Einstein statistics, and the structure is frozen at every temperature. Anharmonicity, the long free paths of sound waves, any electrons' heat and a film's interfaces are left out.", "known_error": "It usually reads low, and it failed its check on films. For about 55 bulk oxide glasses at room temperature, it gave a median 0.8 of the measured value, and 0.65 to 1.1 for eight in ten. About a quarter of those were measured as diffusivities, which we multiplied by our own heat capacities. For 19 oxide and nitride films the median was 0.8 too, but that range was 0.5 to 1.6, and it predicted the changes between one laboratory's films no better than assuming none. In–Zn and In–Ga–Zn oxides read 0.45 to 0.75, and no oxide of Hf or Zr could be checked. Other temperatures are nearly unchecked, and the cold values can be much lower still, as Si₃N₄'s was at 100 K.", "numerical_tests": "In tests on three to fourteen oxide cells each, other k-points, a higher cutoff or HSE06 moved the value at 300 K by under 2%. Twice the atoms moved Al₂O₃'s by 2%, and SiO₂'s by −1 ± 8%. VASP's force constants, with our own sum, agreed within 3% in two cells.", "cautions": ["Some of these results are doubtful; see the notes after them."], "at_300_k_w_per_m_k": 1.43, "its_standard_error_over_the_cells": 0.03, "by_cell_at_300_k_w_per_m_k": {"1": 1.47, "2": 1.43, "3": 1.55, "4": 1.44, "5": 1.33, "6": 1.37}, "thermal_diffusivity_at_300_k_mm2_per_s": 0.565, "by_temperature_w_per_m_k": {"100 K": 0.553, "150 K": 0.873, "200 K": 1.12, "250 K": 1.3, "300 K": 1.43, "400 K": 1.6, "500 K": 1.7, "600 K": 1.76}, "notes_on_the_results": {"cautions": ["In cells 1 and 5, halving or doubling the Gaussian changes the value at 100 K by 11 to 13%."]}}, "minimum_thermal_conductivity": {"method": "Cahill and Pohl's formula, for comparison, with the speeds of sound from Voigt's averages of VASP's r²SCAN+rVV10 elastic constants. For those a learned potential proposed how the ions follow a strain.", "known_error": "For about 75 oxides and nitrides, the value at 300 K was a median 1.0 times the measured one, and 0.7 to 1.6 for eight in ten. Such cells' Young's moduli average about a fifth under the measured ones, so the speeds are probably a tenth low.", "longitudinal_and_transverse_speeds_km_per_s": [7.69, 4.16], "at_300_k_w_per_m_k": 1.4, "at_high_temperature_w_per_m_k": 1.8}, "thermodynamics": {"method": "Our harmonic sums over the same r²SCAN+rVV10 modes of our DFT code, at constant volume.", "known_error": "They weren't checked against measurements. They leave out anharmonicity, expansion, the glass transition and the configurational entropy.", "heat_capacity_j_per_g_k": {"100 K": 0.222, "150 K": 0.391, "200 K": 0.538, "250 K": 0.657, "300 K": 0.75, "400 K": 0.877, "500 K": 0.953, "600 K": 1.0}, "vibrational_entropy_at_300_k_j_per_k_and_mole_of_atoms": 13.9, "zero_point_energy_mev_per_atom": 87.1}, "vibrations": {"method": "Our sums over the same harmonic r²SCAN+rVV10 modes and Allen–Feldman diffusivities of our DFT code, with the cells pooled. A participation ratio is 1 where all atoms share a mode's energy equally.", "known_error": "They weren't checked against measurements. In four cells of various glasses, VASP's wavenumbers agreed within about 5 cm⁻¹ (root mean square). So small a cell describes the lowest band poorly, and overstates a localised mode's participation ratio.", "columns": ["per cent of the modes", "their mean diffusivity in mm²/s", "per cent of the conductivity at 300 K", "their mean participation ratio at Γ", "per cent of the infrared intensity at Γ, by the Born charges of every cell"], "by_wavenumber_per_cm": {"0 to 100": [2.6, 1.281, 8.9, 0.32, 0.4], "100 to 200": [11.3, 0.733, 21.1, 0.47, 2.6], "200 to 300": [15.4, 0.629, 23.0, 0.49, 6.5], "300 to 400": [15.0, 0.569, 18.2, 0.5, 11.9], "400 to 500": [13.0, 0.514, 12.3, 0.47, 14.1], "500 to 600": [12.3, 0.416, 7.9, 0.43, 20.0], "600 to 700": [10.5, 0.307, 4.1, 0.37, 17.4], "700 to 800": [8.8, 0.281, 2.5, 0.3, 14.8], "800 to 900": [7.2, 0.276, 1.6, 0.23, 8.4], "900 to 1000": [3.4, 0.222, 0.5, 0.11, 3.1], "1000 to 1100": [0.5, 0.11, 0.0, 0.03, 0.8]}}, "dielectric_response": {"method": "Perturbation theory in r²SCAN+rVV10 by our DFT code, on a shifted 2×2×2 mesh, with the ions' part from the harmonic modes at Γ. One soft mode can dominate that part in a cell, so these are medians over every cell.", "known_error": "These weren't themselves checked against measurements. In 356 oxide cells both constants were a median 2% above those of a method in VASP, whose static constant erred by about 25% against measured oxides. That one was 1.6 to 1.8 times too high for five of nine films with much La or Zr, and only 0.4 to 0.6 of the four highest measured constants, those of Nb₂O₅, SrTa₂O₆, LaLuO₃ and a bismuth borate.", "electronic_dielectric_constant": 3.43, "static_dielectric_constant": 12.5, "mean_born_charges_e": {"Al": 2.94, "O": -2.01, "Ti": 4.24}}, "run_times": ["r²SCAN+rVV10 relaxation, perturbation theory with a field and Allen–Feldman sums in our DFT code, 6 runs (102 atoms): 339 to 444 s each on 16 vCPUs (AMD EPYC)."]}